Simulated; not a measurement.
{"material": "amorphous Co₆₃Ni₂₃Hf₁₄", "nominal_atomic_percent": {"Co": 63.0, "Hf": 14.0, "Ni": 23.0}, "how_its_cells_were_made": "The learned potential PET-OMat-S 1.0 cooled 4 melts of about 100 atoms (starting temperature 1800 to 2000 K) at 14 to 46 K/ps, with its pressure corrected to DFT's, to 45% of their starting temperature, and then to 300 K in a few ps. VASP, in r²SCAN at one k-point, with collinear spin from a ferromagnetic start, then relaxed each glass's atoms and volume at 0 K. So fast a quench leaves more disorder than a real glass has, and the composition may really crystallise or unmix.", "cell": "Number 3 of 4. One cell's values scatter about the glass's.", "atoms_in_the_cell": {"Co": 62, "Hf": 14, "Ni": 23}, "structure": {"method": "A learned potential's quench, relaxed in r²SCAN by VASP.", "cubic_cell_side_angstrom": 10.665, "positions_angstrom": {"Co": [[10.09, 9.75, 6.24], [7.97, 3.64, 9.86], [8.14, 2.41, 3.55], [0.74, 8.96, 4.46], [4.73, 0.21, 3.1], [10.0, 7.68, 8.3], [1.08, 2.05, 8.69], [9.41, 5.33, 7.5], [10.22, 3.78, 9.35], [0.53, 4.0, 2.78], [8.7, 9.57, 8.18], [2.77, 0.01, 1.13], [5.39, 10.29, 6.03], [1.71, 7.99, 8.87], [2.09, 4.35, 8.66], [5.28, 5.18, 1.61], [8.82, 10.24, 0.36], [3.95, 8.54, 7.64], [4.71, 1.73, 6.92], [1.3, 1.81, 2.15], [10.62, 1.56, 6.48], [1.13, 3.45, 0.4], [0.7, 10.5, 8.02], [4.98, 6.91, 3.57], [6.33, 1.71, 2.34], [3.73, 6.76, 1.4], [8.39, 8.41, 2.01], [9.84, 4.9, 0.93], [0.14, 5.07, 5.1], [8.9, 4.62, 3.33], [3.57, 0.99, 5.01], [5.83, 1.62, 4.64], [2.22, 10.66, 3.39], [10.04, 7.42, 0.47], [8.56, 3.08, 7.26], [6.15, 2.56, 8.81], [4.63, 4.82, 9.52], [0.6, 5.93, 9.68], [7.99, 6.11, 1.69], [6.89, 4.78, 8.1], [2.97, 6.37, 9.91], [1.43, 8.54, 6.72], [1.52, 2.63, 4.55], [4.07, 8.94, 2.15], [7.47, 3.83, 1.47], [4.25, 3.86, 7.56], [3.19, 6.34, 7.54], [6.56, 9.92, 1.28], [6.46, 3.17, 6.28], [5.41, 6.77, 8.44], [9.65, 3.14, 5.09], [2.48, 10.16, 9.53], [1.46, 0.18, 5.59], [5.48, 3.2, 0.39], [0.77, 0.86, 10.64], [2.35, 4.62, 6.13], [9.15, 9.09, 4.11], [6.84, 10.44, 9.71], [7.87, 8.91, 6.09], [2.42, 2.34, 6.77], [0.38, 3.73, 7.08], [8.86, 5.81, 9.62]], "Hf": [[9.55, 2.19, 1.39], [7.66, 8.0, 10.03], [5.07, 5.66, 5.96], [9.17, 1.23, 8.96], [4.56, 8.66, 10.26], [10.37, 6.77, 3.16], [2.85, 5.23, 3.47], [0.19, 9.74, 1.94], [3.4, 2.18, 9.65], [3.76, 2.44, 2.4], [8.23, 0.76, 5.5], [3.51, 8.78, 4.93], [6.47, 9.13, 3.76], [6.23, 4.28, 3.69]], "Ni": [[4.81, 0.15, 8.7], [5.8, 7.9, 5.92], [3.2, 4.39, 0.72], [8.01, 5.02, 5.68], [9.78, 7.27, 5.8], [0.89, 6.17, 7.25], [6.9, 0.76, 7.56], [1.39, 5.97, 1.27], [10.4, 0.86, 3.94], [7.65, 6.96, 7.39], [6.32, 8.98, 7.97], [7.32, 1.59, 0.27], [4.93, 0.73, 0.49], [1.78, 6.82, 5.15], [2.13, 7.79, 2.89], [0.03, 9.36, 9.93], [8.3, 0.18, 2.67], [2.0, 8.34, 0.55], [3.02, 10.63, 7.21], [4.07, 3.33, 5.02], [6.06, 7.53, 1.49], [6.61, 5.62, 10.42], [7.7, 6.87, 4.21]]}}, "density": {"method": "The volume that VASP's r²SCAN gave after the learned potential's quench.", "known_error": "Against 31 measured amorphous metals it was 3% high on average, and its root-mean-square error in a change was 9%.", "g_per_cm3": 10.3}}